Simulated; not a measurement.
{"formula": "ZnSb", "space_group": "Pbca", "property": "spin–orbit splittings at the band edges", "method": {"name": "r²SCAN with spin–orbit coupling", "program": "dft", "known_error": "In our tests on 11 semiconductors with no atom heavier than tellurium, r²SCAN's split-off energies were typically 5% under the measured ones (in Carrier and Wei, arXiv:cond-mat/0403409), while its gaps are usually too narrow, and its spin splittings have had only one test against measurement (Sakano et al., arXiv:1205.3005)."}, "notes": ["The bands, and so the gap, were made self-consistent with spin–orbit coupling, with no atom moved.", "The crystal has an inversion, which with time reversal keeps every level twofold, so no band's spins are split.", "Coordinates of k are in the reciprocal axes of the conventional cell."], "caution": "The crystal's structure or ground state is in some doubt; see the notes after the results.", "structure": {"cell": {"a": 6.218, "b": 7.732, "c": 8.136}, "sites": [["Zn", "8c", 0.0366, 0.1041, 0.1267], ["Sb", "8c", 0.1416, 0.5832, 0.8913]], "relaxed_in": "r²SCAN", "starting_structure": "a measured one from the Crystallography Open Database"}, "values": {"r²SCAN_gap_without_the_coupling_eV": 0.36, "r²SCAN_gap_with_the_coupling_eV": 0.34, "valence_top_at": "near k = (0.44, 0, 0)", "conduction_bottom_at": "near k = (0, 0, 0.39)", "valence_spin_splitting_meV": 0, "valence_spin_splitting_coefficient_α_eV_Å": 0, "conduction_spin_splitting_meV": 0, "conduction_spin_splitting_coefficient_α_eV_Å": 0}, "measured": ["The measured band gap is 0.51 eV, an indirect gap, at room temperature, by infrared absorption, on a single crystal, taken here to be of the form with space group Pbca (Masumoto and Komiya, Journal of the Japan Institute of Metals and Materials, 1964).", "A measured gap includes the effects of vibrations and of spin–orbit coupling, which usually narrow it, and an optical one is lower again by the exciton's binding. Where the gap is indirect, a value that isn't said to be direct or indirect may be the lowest direct gap.", "Measured: band gap 0.53 eV (orthorhombic Pbca).", "Measured: band gap 0.56 eV.", "Measured: band gap 0.5 eV (orthorhombic, indirect)."], "ground_state": {"method": "r²SCAN", "program": "dft", "energy_above_hull_meV_per_atom": 1, "magnetic_order": "none"}, "notes_on_the_results": {"notes": ["Without the coupling, neither edge is a threefold level that lies clear of the other bands, so no split-off energy is given.", "The remaining notes are on the crystal's structure and ground state.", "In r²SCAN, a gap as narrow as this crystal's is often half the real one, or less."]}, "run_times": {"this_property": ["r²SCAN+SOC single point with band energies (16 atoms, 48 k-points, with a search for the band edges over many further k-points): 24 s on 16 vCPUs (AMD EPYC)."]}}